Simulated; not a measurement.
{"formula": "CsC2O2", "space_group": "C2/m", "property": "surface energy and band edges", "of": {"face": "(0 0 1)", "termination": "Cs, with 2 O at 0.36 Å beneath it as cut"}, "method": {"name": "r²SCAN on a slab, with HSE06 for the band edges that are marked so", "program": "dft", "known_error": "In our tests on ten faces, ionisation energies were on average 0.4 eV off in HSE06 and 0.8 in r²SCAN, and up to 1.1 and 1.7 too low (MgO), and seven faces' affinities 0.3 and 0.4 eV off on average, and up to 0.9 and 1.2; the surface energy is untested."}, "notes": ["The cut breaks 10.3 Cs–O (3.05 Å) bonds per nm², for the two new faces together.", "The slab is bare and stoichiometric. A learned potential (PET-OMat) chose its cut and starting positions, from which r²SCAN relaxed it, with its middle held. A reconstruction may have been missed.", "The remaining notes are on the crystal's structure and ground state.", "The gap in r²SCAN is typically 20 to 30% too narrow, by our tests."], "structure": {"cell": {"a": 11.116, "b": 7.018, "c": 4.836, "beta": 92.25}, "sites": [["Cs", "4i", 0.154, 0, 0.2977], ["C", "8j", 0.0476, 0.3948, 0.8975], ["O", "8j", 0.1045, 0.2672, 0.7779]], "relaxed_in": "r²SCAN", "starting_structure": "a calculated one from the Materials Project", "slab": {"atoms": 50, "thickness_A": 24.2, "surface_cell": {"a": 6.57, "b": 6.57, "gamma": 115.5}}}, "values": {"surface_energy_J_per_m2": 0.15, "ionisation_energy_eV": 3.86, "electron_affinity_eV": 0.8, "ionisation_energy_hse06_eV": 4.67, "electron_affinity_hse06_eV": 0.45, "gap_at_face_eV": 3.06, "tensile_surface_stress_averaged_over_directions_N_per_m": 0.1, "outer_atoms_move_out_from_slab_middle_A": {"Cs": -0.09}}, "ground_state": {"method": "r²SCAN", "program": "dft", "energy_above_hull_meV_per_atom": 239, "magnetic_order": "none"}, "run_times": {"this_property": ["The learned potential PET-OMat, first guess at the structure, which DFT may not use (10 atoms): 13 s on 4 vCPUs (Intel Xeon).", "The learned potential PET-OMat, screening and relaxations of candidate slabs, 3 runs (at most 128 atoms): from 71 s (1 face) to 6.9 min (14 faces) on 16 vCPUs, summing to 9.5 min.", "r²SCAN relaxation in a fixed cell, 6 runs (cell with vacuum): from 15 s (30 atoms, 12 k-points, 6 steps) to 29 s (50 atoms, 9 k-points, 5 steps) on 16 vCPUs (Intel Xeon), summing to 2.1 min.", "r²SCAN single point, 5 runs (cell with vacuum): from 8 s (30 atoms, 12 k-points) to 33 s (30 atoms, 16 k-points) on 16 vCPUs, summing to 94 s.", "r²SCAN single point, 7 runs: from 11 s (10 atoms, 80 k-points) to 43 s (30 atoms, 15 k-points, cell with vacuum) on 4 vCPUs (Intel Xeon), summing to 2.8 min.", "r²SCAN single point with band energies, 3 runs (cell with vacuum): from 37 s (40 atoms, 15 k-points, bands at 22 k-points) to 55 s (50 atoms, 16 k-points, bands at 13 k-points) on 16 vCPUs (Intel Xeon), summing to 2.3 min.", "r²SCAN single point with band energies, 2 runs (10 atoms, bands at 1 k-point): 6 s (36 k-points) and 7 s (45 k-points) on 4 vCPUs (Intel Xeon).", "HSE06 single point with band energies (10 atoms, 36 k-points, bands at 6 k-points): 7 s on 16 vCPUs (Intel Xeon).", "HSE06 single point, 3 runs (30 atoms, cell with vacuum): from 25 s (4 k-points) to 44 s (6 k-points) on 16 vCPUs (Intel Xeon), summing to 1.7 min.", "Together these used 4.8 vCPU-hours.", "These runs were for 3 cuts of its faces together."]}}